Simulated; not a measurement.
{"formula": "RbAtF2", "space_group": "R-3m", "property": "relaxed structure and formation energy", "method": {"name": "r²SCAN", "program": "our DFT code", "known_error": "On oxides and halides in our tests, it missed measured formation enthalpies by 0.07 eV per atom and volumes by 1% on average."}, "notes": ["A learned potential took the relaxation's first steps, and DFT finished it. No distortion of lower symmetry was looked for, except any that an order of spins or orbitals brings, so the crystal may be unstable against one.", "The values with spin–orbit coupling rest on a further run, with no atom moved. All the others leave it out. In our tests on six compounds, our DFT code and VASP differed by 0.01 eV per atom on average in the coupling's effect on the formation energy.", "The hull is built from a list of measured and predicted phases of these elements, in the same method. Most of those were relaxed by a learned potential and then loosely by DFT, which in a few left the potential's cell as it was.", "The formation energy is relative to bcc Rb, solid At₂ (a calculated form, as the solid has never been made) and F₂ molecules.", "Our list of phases has no other structure of this formula, so none was compared.", "Nearly all the compounds of At from which the hull is built are copies of like elements' compounds, so a missing competing phase is likelier than usual.", "Spin–orbit coupling, left out unless a result names it, is strong in At. In our r²SCAN tests it raised four astatides' formation energies by 0.2 eV per At atom, lowered KAtF₄'s by as much, and narrowed the astatides' gaps by up to 0.9 eV.", "Astatine has no stable isotope, so this crystal is radioactive.", "The gap of a halide in r²SCAN is typically 25 to 35% too narrow, by our tests.", "With spin–orbit coupling a gap in r²SCAN is usually too narrow, so it needn't be nearer the real one than the gap without."], "structure": {"cell": {"a": 4.621, "c": 19.314}, "sites": [["Rb", "3a", 0, 0, 0], ["At", "3b", 0, 0, 0.5], ["F", "6c", 0, 0, 0.3864]], "relaxed_in": "r²SCAN", "before_relaxation": {"source": "a guess, made by putting other elements into another crystal's structure, with its cell estimated from like compounds, by learned potentials and a fit to DFT's volumes", "space_group": "R-3m", "cell": {"a": 4.666, "c": 19.046}, "sites": [["Rb", "3a", 0, 0, 0], ["At", "3b", 0, 0, 0.5], ["F", "6c", 0, 0, 0.3853]]}}, "values": {"formation_energy_eV_per_atom": -2.018, "energy_above_hull_meV_per_atom": 64, "band_gap_eV": 1.92, "gap_is_direct": false, "least_direct_gap_eV": 1.95, "density_g_per_cm3": 4.65, "volume_Å3_per_atom": 29.76, "magnetic_order": "none", "formation_energy_with_spin_orbit_eV_per_atom": -2.048, "band_gap_with_spin_orbit_eV": 1.34, "least_direct_gap_with_spin_orbit_eV": 1.37, "dimensions_of_bonding": 3, "is_polar": false, "nearest_neighbours_Å": {"At–F": 2.19, "Rb–F": 2.86}, "neighbours": {"Rb": "6 F at 2.86 Å", "At": "2 F at 2.19 Å (180° apart)", "F": "1 At at 2.19 Å and 3 Rb at 2.86 Å"}, "lowest_mixture_of_other_formulas": [{"formula": "Rb2AtF7", "space_group": "C2/c", "share_of_atoms": 0.5, "formation_energy_eV_per_atom": -2.442, "structure_is_by_analogy": true}, {"formula": "RbF", "space_group": "Fm-3m", "share_of_atoms": 0.3, "formation_energy_eV_per_atom": -2.87, "structure_is_from": "the Materials Project"}, {"formula": "At", "share_of_atoms": 0.2}], "energy_above_that_mixture_meV_per_atom": 64}, "notes_on_the_results": {"notes": ["The relaxed crystal is itself among the listed phases, one built by analogy with a form of RbIF₂.", "No moments survive from a start with parallel spins.", "The band gap is indirect, from Γ to the zone-boundary point k = (0, 0, 1.5). The least direct gap lies at the zone-boundary point k = (0, 0, 1.5). Here k is in the reciprocal axes of the conventional cell."]}, "run_times": {"relaxation_and_ground_state": ["The learned potential PET-MAD, first guess at the structure, which DFT may not use (4 atoms): 13 s on 4 vCPUs (Intel Xeon).", "Our DFT code, r²SCAN single point, 3 runs (4 atoms): from 3 s (49 k-points) to 13 s (108 k-points, spin-polarised) on 4 vCPUs (Intel Xeon), summing to 22 s.", "Our DFT code, r²SCAN relaxation (4 atoms, 108 k-points, 4 steps): 11 s on 4 vCPUs (Intel Xeon).", "Our DFT code, r²SCAN single point with band energies, 3 runs (4 atoms, 108 k-points): from 4 s (bands at 13 k-points) to 8 s (bands at 68 k-points) on 4 vCPUs (Intel Xeon), summing to 17 s.", "Our DFT code, r²SCAN+SOC single point with band energies (4 atoms, 49 k-points, bands at 10 k-points): 16 s on 4 vCPUs (Intel Xeon).", "Our DFT code, r²SCAN+SOC single point with band energies (4 atoms, 49 k-points, with a search for the band edges over many further k-points): 8 s on 16 vCPUs (AMD EPYC).", "Together these used 7.4 vCPU-minutes."]}}